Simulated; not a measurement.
{"formula": "LaMg9Rh2", "space_group": "I4_1/amd", "property": "orbital make-up of the electronic states", "method": {"name": "r²SCAN, with Löwdin's projections of the states", "program": "our DFT code", "known_error": "In our tests on 61 crystals, our DFT code and VASP agreed within 0.05 eV on a centre and 1 point on a share nine times in ten, but another choice of orbitals often changes a share by 10 to 60% of itself, and typically moves a centre by 0.1 eV, or by 0.3 for an early metal's d and 0.7 for a metal's p."}, "notes": ["Our DFT code projects the states on free atoms' orbitals, made orthogonal by Löwdin's method, and our own script averages over energy, so counts and shares are approximate.", "A shell's centre is the mean energy of the middle 80% of its filled states, over all its element's atoms, and its marks are the means around their 10% and 90% points. Its count includes its share of the bonds, so a formally empty shell has one too.", "Energies are from the Fermi level, and states are counted down to −12 eV, or −17 for La 5d. A shell may have gaps between its marks, so its centre is a mean and needn't be a level. Weight in a distant band can pull a mark far out, and the centre too.", "Densities of states are of both spins, and are converged to about 5%, except beside narrow peaks and in dips. Those at the Fermi level are averaged over about 0.1 eV, so beside a steep edge they take in its tail.", "The d shell of La is wide enough to take in part of the neighbours' states, so its weight in the filled states and at the Fermi level can be too high.", "The f shell of La is empty in the free atom, so its count is mixed in from other states, and its weight in the filled states and at the Fermi level depends much on the projection."], "caution": "Some of these results are doubtful; see the notes after them.", "values": {"filled_shells": {"La 5d": {"electrons_per_atom": 2.9, "centre_eV": -1.35, "lower_mark_eV": -3.6, "upper_mark_eV": -0.2}, "La 4f": {"electrons_per_atom": 0.1, "centre_eV": -0.97, "lower_mark_eV": -2.7, "upper_mark_eV": -0.1}, "Rh 4d": {"electrons_per_atom": 9.0, "centre_eV": -2.07, "lower_mark_eV": -3.1, "upper_mark_eV": -1.2}}, "states_at_the_fermi_level_per_eV_per_atom": 0.47, "mean_states_per_eV_per_atom_in_ranges_from_the_fermi_level": {"−1.5 to 0 eV": 0.52, "−0.3 to 0 eV": 0.5, "0 to 0.3 eV": 0.62, "0 to 1.5 eV": 0.58}, "shares_at_the_fermi_level_percent": {"La 5d": 26, "Rh 4d": 14, "La 4f": 2, "the rest": 58}, "states_at_the_fermi_level_per_eV_per_atom_of_its_element": {"La 5d": 1.49, "La 4f": 0.1, "Rh 4d": 0.39}}, "structure": {"origin_choice": 2, "cell": {"a": 11.544, "c": 7.602}, "sites": [["La", "4a", 0, 0.75, 0.125], ["Mg", "4b", 0, 0.25, 0.375], ["Mg", "32i", 0.1225, 0.0524, 0.196], ["Rh", "8d", 0, 0, 0.5]], "relaxed_in": "r²SCAN", "starting_structure": "a calculated one from the Alexandria database"}, "ground_state": {"method": "r²SCAN", "program": "our DFT code", "energy_above_hull_meV_per_atom": 45, "magnetic_order": "none"}, "notes_on_the_results": {"notes": ["Within 1.5 eV of the Fermi level the density of states, per eV and atom and averaged over about 0.1 eV, is highest (2.39) at the upper end of that range. Within 1.5 eV of the Fermi level it is lowest (0.34) at +0.80 eV.", "The rest of the states lies in shells that aren't named, such as most elements' outer s, or in no orbital, as between the atoms. At the Fermi level it is so large that the named shells are a poor description. Most metals' empty p shells aren't projected on, so their neighbours' counts and shares take in part of that weight."]}, "run_times": {"this_property": ["Our DFT code, r²SCAN single point with density of states (24 atoms, 6×6×6 k-mesh, 11×11×11 k-mesh for the density of states): 2.0 min on 16 vCPUs (Intel Xeon)."]}}